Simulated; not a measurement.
{"material": "ZrPd₃ on InP(001)", "family": "metallic compounds on III–V and II–VI semiconductors", "design": {"semiconductor": "InP", "face": "(001)", "contact": "ZrPd3"}, "name": "ZrPd₃ on InP(001)", "semiconductor": "InP", "semiconductor_face": "(001)", "contact": "ZrPd3", "contact_structure": "relaxed from COD 1523504", "contact_space_group": "P6_3/mmc", "spin": "none, so any magnetic order is left out", "terminating_element": null, "segregated_element": null, "method": "Periodic cells of alternating semiconductor and contact, each with two interfaces and its own orientation of the contact, which takes the strain. The learned potential PET-MAD chose each cell's endings and arrangement. Our DFT code then relaxed all but the semiconductor's middle in r²SCAN (PAW, 480 eV). A barrier joins r²SCAN's Fermi level to the bulk's HSE06 band edges through the electrostatic potential in that middle, with spin–orbit coupling in the valence edge. It and the interface energy are means of the cell's two interfaces. The interface energy is against the bulk semiconductor and the strained contact, whose strain energy is the learned potential's, at the chemical potentials given, and against the pure element for any added atoms. A relaxation has settled once its forces are under 0.12 eV/Å and the next step promises under 0.03 eV, or once they are under 0.35 eV/Å and two steps have gained under 0.03 eV.", "check_against_measurements": {"summary": "This method failed its comparison with measurements on such contacts. Against 47 published barriers of cleanly laid contacts on III–V crystals, nearly all pure metals and two on an antimony-covered face, it was 0.30 eV off (root mean square), and 0.19 eV too low on average. The difference between two contacts on one crystal was 0.22 eV off, which is worse than the 0.17 eV of predicting none, though the difference between two semiconductors under one metal did beat that. These compounds, the ordered alloys and interface energies are unchecked. So these values are this method's, and aren't known to be a real contact's.", "properties": {}}, "notes": ["every interface is clean and at 0 K; the search lets the outer 3 to 4 Å of each crystal mix, which for a reactive metal can take up most or all of the contact, as that may be only 11 Å thick", "the search is short and can miss the lowest arrangement, and the barriers have no image lowering or band bending", "the k-mesh is shifted to leave out the zone's centre, so states at a band's very edge aren't sampled; a negative barrier means that the Fermi level lies in the band, and its size is rough", "VASP supplied the band edges' small steps from the k-mesh to the true extrema, and the spin–orbit shift"], "caution": "Some of these results are doubtful; see the notes after them.", "electron_barrier_eV": 0.42, "hole_barrier_eV": 0.92, "hse06_band_gap_eV": 1.34, "interface_energy_J_per_m2": 0.85, "values_are": "means over the cells", "cells_without_a_result": 0, "barrier_standard_error_eV": 0.1, "barrier_standard_error_is": "from the 0.14 eV by which such a contact's cells usually scatter", "chemical_potentials_against_the_elements_eV": {"In": -0.38, "P": -0.38, "Zr": -1.72, "Pd": -0.57}, "cells": [{"contact_face": "(0001)", "contact_strains_percent": [4.6, 0.7], "area_angstrom2": 87.1, "formula": "In40P45Pd83Zr27", "electron_barrier_eV": 0.46, "hole_barrier_eV": 0.88, "interface_energy_J_per_m2": 0.91, "k_mesh": [6, 2, 1], "largest_force_eV_per_angstrom": 0.052, "relaxation_settled": true, "thickest_mixed_layer_angstrom": 0.2, "contact_atoms": 110, "contact_atoms_over_3.6_angstrom_from_the_semiconductors": 84, "structure_from_the_learned_potential": {"lattice_angstrom": [[4.174, 4.174, 0.0], [-12.523, 8.349, 0.0], [-1.993, 2.149, 45.675]], "species": ["Pd", "Pd", "Pd", "Pd", "Pd", "Pd", "Pd", "Pd", "Zr", "Pd", "Zr", "Zr", "Zr", "Pd", "Pd", "Pd", "Pd", "Pd", "Zr", "Pd", "Zr", "Pd", "Pd", "Pd", "P", "P", "P", "P", "P", "Pd", "In", "In", "In", "In", "In", "P", "P", "P", "P", "P", "In", "In", "In", "In", "In", "P", "P", "P", "P", "P", "In", "In", "In", "In", "In", "P", "P", "P", "P", "P", "In", "In", "In", "In", "In", "P", "P", "P", "P", "P", "In", "In", "In", "In", "In", "P", "P", "P", "P", "P", "In", "In", "In", "In", "In", "P", "P", "P", "P", "P", "In", "In", "In", "In", "In", "P", "P", "P", "P", "P", "In", "In", "In", "In", "In", "Pd", "P", "P", "P", "P", "P", "Pd", "Pd", "Pd", "Zr", "Pd", "Pd", "Pd", "Pd", "Zr", "Pd", "Pd", "Zr", "Zr", "Zr", "Pd", "Zr", "Pd", "Pd", "Pd", "Pd", "Pd", "Pd", "Pd", "Pd", "Pd", "Pd", "Pd", "Pd", "Pd", "Pd", "Zr", "Zr", "Zr", "Pd", "Pd", "Pd", "Pd", "Pd", "Pd", "Pd", "Pd", "Pd", "Pd", "Pd", "Pd", "Zr", "Zr", "Zr", "Pd", "Pd", "Pd", "Pd", "Pd", "Pd", "Pd", "Pd", "Pd", "Zr", "Zr", "Zr", "Pd", "Pd", "Pd", "Pd", "Pd", "Pd", "Pd", "Pd", "Pd", "Zr", "Zr", "Zr", "Pd", "Pd", "Pd", "Pd", "Pd", "Pd", "Zr", "Zr", "Zr", "Pd", "Pd", "Pd"], "cartesian_positions_angstrom": [[-6.989, 9.156, -16.136], [-6.306, 6.24, -16.074], [-9.162, 6.984, -16.104], [-7.717, 11.868, -16.064], [-0.77, 4.889, -15.985], [1.971, 4.208, -15.99], [-0.085, 2.141, -15.981], [-3.591, 5.565, -15.962], [-9.873, 9.772, -16.001], [-1.449, 7.711, -15.901], [-4.216, 8.405, -15.935], [-2.833, 2.848, -15.871], [-7.497, 7.502, -14.004], [-8.177, 10.183, -13.93], [-4.873, 6.806, -13.808], [-10.308, 8.168, -13.808], [0.911, 5.352, -13.736], [-5.475, 9.56, -13.782], [-1.975, 6.05, -13.703], [1.587, 2.614, -13.709], [-0.529, 0.411, -13.695], [-1.183, 3.408, -13.678], [-6.936, 4.676, -13.658], [-4.097, 4.023, -13.435], [0.002, 6.444, -11.869], [-0.09, 2.174, -11.869], [-4.026, 5.852, -11.868], [-8.295, 6.112, -11.88], [-8.509, 10.965, -11.77], [-8.456, 8.558, -11.714], [-6.303, 10.43, -10.468], [-6.181, 6.17, -10.4], [-2.109, 2.121, -10.316], [1.939, 2.14, -10.32], [-2.042, 6.232, -10.281], [-6.254, 8.321, -8.956], [-10.426, 8.339, -8.909], [-2.081, 8.32, -8.832], [2.051, 4.213, -8.821], [-2.067, 4.175, -8.793], [0.013, -0.015, -7.402], [-4.21, 8.358, -7.401], [-8.334, 8.34, -7.433], [0.007, 4.178, -7.318], [-4.175, 4.183, -7.353], [0.005, 2.064, -5.9], [-8.35, 6.268, -5.923], [-8.344, 10.418, -5.926], [-0.001, 6.274, -5.882], [-4.178, 6.278, -5.906], [-6.262, 10.436, -4.428], [-2.087, 6.262, -4.428], [-6.262, 6.262, -4.428], [2.087, 2.087, -4.428], [-2.087, 2.087, -4.428], [-10.436, 8.349, -2.952], [-6.262, 4.174, -2.952], [-6.262, 8.349, -2.952], [2.087, 4.174, -2.952], [-2.087, 4.174, -2.952], [-4.174, 8.349, -1.476], [0.0, 4.174, -1.476], [-4.174, 4.174, -1.476], [-8.349, 8.349, -1.476], [0.0, 0.0, -1.476], [-8.349, 6.262, 0.0], [0.0, 6.262, 0.0], [-4.174, 6.262, 0.0], [-8.349, 10.436, 0.0], [0.0, 2.087, 0.0], [-2.087, 6.262, 1.476], [2.087, 2.087, 1.476], [-2.087, 2.087, 1.476], [-6.262, 6.262, 1.476], [-6.262, 10.436, 1.476], [-6.262, 4.174, 2.952], [2.087, 4.174, 2.952], [-2.087, 4.174, 2.952], [-6.262, 8.349, 2.952], [-10.436, 8.349, 2.952], [0.0, 4.174, 4.428], [-8.349, 8.349, 4.428], [0.0, 0.0, 4.428], [-4.174, 4.174, 4.428], [-4.174, 8.349, 4.428], [0.008, 6.259, 5.905], [-8.359, 10.437, 5.916], [-0.001, 2.082, 5.921], [-4.174, 6.262, 5.892], [-8.35, 6.265, 5.904], [2.081, 2.072, 7.411], [-6.256, 6.264, 7.36], [-6.264, 10.47, 7.378], [-2.091, 2.086, 7.406], [-2.089, 6.25, 7.354], [-6.232, 8.358, 8.822], [-2.087, 8.341, 8.821], [-2.128, 4.199, 8.866], [2.051, 4.159, 8.884], [-10.405, 8.338, 8.922], [-4.162, 8.335, 10.294], [4.156, 4.165, 10.383], [-4.22, 4.2, 10.354], [-0.055, 4.254, 10.378], [-8.263, 8.299, 10.386], [1.94, 2.154, 11.664], [-0.489, 2.111, 11.766], [-8.16, 10.405, 11.856], [-7.902, 6.168, 11.866], [-4.318, 6.305, 11.879], [-0.032, 6.323, 11.907], [-6.113, 6.128, 13.426], [-6.73, 8.996, 13.687], [-1.248, 7.457, 13.658], [-2.406, 2.632, 13.719], [2.379, 4.093, 13.758], [-0.462, 4.722, 13.73], [-3.224, 5.302, 13.706], [-7.382, 11.751, 13.769], [-3.984, 8.229, 13.719], [-8.891, 6.89, 13.819], [0.377, 2.016, 13.918], [-9.51, 9.596, 13.988], [-7.159, 7.346, 15.903], [-1.63, 5.932, 15.893], [-6.469, 4.559, 15.9], [-0.25, 0.355, 15.993], [-4.455, 6.564, 15.924], [-3.736, 3.836, 15.966], [1.169, 5.225, 16.008], [-5.135, 9.377, 16.009], [-7.835, 10.11, 16.081], [-0.879, 3.178, 16.062], [-10.01, 7.927, 16.094], [1.867, 2.501, 16.124], [-8.787, 6.813, 18.29], [-3.244, 5.457, 18.24], [2.334, 4.082, 18.338], [-1.16, 7.54, 18.235], [0.236, 1.979, 18.327], [-6.712, 8.897, 18.306], [-3.93, 8.209, 18.261], [-2.548, 2.68, 18.293], [-9.491, 9.608, 18.36], [-6.032, 6.122, 18.242], [-0.452, 4.779, 18.29], [-7.414, 11.711, 18.342], [-8.298, 8.41, 20.575], [-2.742, 7.037, 20.543], [-1.358, 1.488, 20.584], [-5.568, 7.725, 20.552], [-0.024, 6.375, 20.554], [-11.149, 9.14, 20.589], [-7.613, 5.682, 20.554], [-2.069, 4.326, 20.55], [-9.017, 11.268, 20.59], [-4.847, 4.971, 20.525], [0.705, 3.598, 20.56], [-6.225, 10.526, 20.556], [-6.016, 6.133, 22.836], [-0.466, 4.764, 22.83], [-7.405, 11.702, 22.839], [-8.791, 6.824, 22.834], [-3.243, 5.453, 22.835], [2.324, 4.064, 22.84], [-1.157, 7.539, 22.835], [0.236, 1.976, 22.841], [-6.705, 8.911, 22.833], [-3.93, 8.222, 22.84], [-2.551, 2.676, 22.837], [-9.494, 9.617, 22.84], [-4.426, 6.582, 25.13], [1.13, 5.208, 25.099], [-9.965, 7.963, 25.093], [-6.468, 4.538, 25.127], [-0.912, 3.168, 25.1], [-7.841, 10.09, 25.094], [-3.749, 3.863, 25.118], [1.829, 2.468, 25.089], [-5.118, 9.408, 25.109], [-7.179, 7.302, 25.135], [-1.642, 5.942, 25.134], [-0.238, 0.358, 25.107], [-8.796, 6.806, 27.389], [-3.254, 5.443, 27.412], [2.317, 4.066, 27.342], [-1.161, 7.544, 27.423], [0.236, 1.976, 27.332], [-6.694, 8.914, 27.389], [-3.937, 8.221, 27.411], [-2.555, 2.678, 27.376], [-9.493, 9.617, 27.322], [-6.03, 6.119, 27.434], [-0.465, 4.767, 27.389], [-7.388, 11.691, 27.329]]}, "structure_relaxed_in_r2scan": {"lattice_angstrom": [[4.174, 4.174, 0.0], [-12.523, 8.349, 0.0], [-2.005, 2.149, 45.646]], "species": ["Pd", "Pd", "Pd", "Pd", "Pd", "Pd", "Pd", "Pd", "Zr", "Pd", "Zr", "Zr", "Zr", "Pd", "Pd", "Pd", "Pd", "Pd", "Zr", "Pd", "Zr", "Pd", "Pd", "Pd", "P", "P", "P", "P", "P", "Pd", "In", "In", "In", "In", "In", "P", "P", "P", "P", "P", "In", "In", "In", "In", "In", "P", "P", "P", "P", "P", "In", "In", "In", "In", "In", "P", "P", "P", "P", "P", "In", "In", "In", "In", "In", "P", "P", "P", "P", "P", "In", "In", "In", "In", "In", "P", "P", "P", "P", "P", "In", "In", "In", "In", "In", "P", "P", "P", "P", "P", "In", "In", "In", "In", "In", "P", "P", "P", "P", "P", "In", "In", "In", "In", "In", "Pd", "P", "P", "P", "P", "P", "Pd", "Pd", "Pd", "Zr", "Pd", "Pd", "Pd", "Pd", "Zr", "Pd", "Pd", "Zr", "Zr", "Zr", "Pd", "Zr", "Pd", "Pd", "Pd", "Pd", "Pd", "Pd", "Pd", "Pd", "Pd", "Pd", "Pd", "Pd", "Pd", "Pd", "Zr", "Zr", "Zr", "Pd", "Pd", "Pd", "Pd", "Pd", "Pd", "Pd", "Pd", "Pd", "Pd", "Pd", "Pd", "Zr", "Zr", "Zr", "Pd", "Pd", "Pd", "Pd", "Pd", "Pd", "Pd", "Pd", "Pd", "Zr", "Zr", "Zr", "Pd", "Pd", "Pd", "Pd", "Pd", "Pd", "Pd", "Pd", "Pd", "Zr", "Zr", "Zr", "Pd", "Pd", "Pd", "Pd", "Pd", "Pd", "Zr", "Zr", "Zr", "Pd", "Pd", "Pd"], "cartesian_positions_angstrom": [[-6.966, 9.163, -16.126], [-6.282, 6.246, -16.083], [-9.133, 6.986, -16.1], [-7.688, 11.862, -16.077], [-0.761, 4.896, -15.98], [1.966, 4.197, -15.999], [-0.054, 2.156, -15.979], [-3.576, 5.556, -15.968], [-9.835, 9.781, -15.983], [-1.428, 7.729, -15.908], [-4.219, 8.405, -15.939], [-2.815, 2.836, -15.885], [-7.48, 7.516, -13.997], [-8.151, 10.23, -13.931], [-4.866, 6.788, -13.824], [-10.304, 8.208, -13.847], [0.894, 5.388, -13.761], [-5.471, 9.568, -13.778], [-1.947, 6.096, -13.718], [1.603, 2.636, -13.68], [-0.555, 0.417, -13.736], [-1.167, 3.42, -13.668], [-6.945, 4.698, -13.684], [-4.124, 4.032, -13.46], [0.018, 6.454, -11.862], [-0.111, 2.125, -11.871], [-4.022, 5.852, -11.869], [-8.29, 6.14, -11.873], [-8.559, 10.993, -11.763], [-8.518, 8.604, -11.746], [-6.322, 10.407, -10.491], [-6.178, 6.16, -10.401], [-2.113, 2.108, -10.301], [1.914, 2.126, -10.308], [-2.039, 6.214, -10.287], [-6.249, 8.311, -8.958], [-10.442, 8.314, -8.914], [-2.086, 8.313, -8.845], [2.042, 4.2, -8.812], [-2.06, 4.163, -8.792], [0.007, -0.028, -7.398], [-4.205, 8.357, -7.403], [-8.337, 8.329, -7.443], [0.005, 4.176, -7.306], [-4.178, 4.181, -7.366], [0.003, 2.056, -5.896], [-8.35, 6.266, -5.921], [-8.346, 10.406, -5.924], [-0.001, 6.279, -5.879], [-4.18, 6.275, -5.907], [-6.262, 10.436, -4.428], [-2.087, 6.262, -4.428], [-6.262, 6.262, -4.428], [2.087, 2.087, -4.428], [-2.087, 2.087, -4.428], [-10.436, 8.349, -2.952], [-6.262, 4.174, -2.952], [-6.262, 8.349, -2.952], [2.087, 4.174, -2.952], [-2.087, 4.174, -2.952], [-4.174, 8.349, -1.476], [0.0, 4.174, -1.476], [-4.174, 4.174, -1.476], [-8.349, 8.349, -1.476], [0.0, 0.0, -1.476], [-8.349, 6.262, 0.0], [0.0, 6.262, 0.0], [-4.174, 6.262, 0.0], [-8.349, 10.436, 0.0], [0.0, 2.087, 0.0], [-2.087, 6.262, 1.476], [2.087, 2.087, 1.476], [-2.087, 2.087, 1.476], [-6.262, 6.262, 1.476], [-6.262, 10.436, 1.476], [-6.262, 4.174, 2.952], [2.087, 4.174, 2.952], [-2.087, 4.174, 2.952], [-6.262, 8.349, 2.952], [-10.436, 8.349, 2.952], [0.0, 4.174, 4.428], [-8.349, 8.349, 4.428], [0.0, 0.0, 4.428], [-4.174, 4.174, 4.428], [-4.174, 8.349, 4.428], [0.007, 6.261, 5.904], [-8.358, 10.436, 5.908], [-0.006, 2.08, 5.915], [-4.171, 6.261, 5.896], [-8.34, 6.266, 5.902], [2.08, 2.058, 7.399], [-6.249, 6.264, 7.377], [-6.26, 10.465, 7.367], [-2.093, 2.086, 7.408], [-2.084, 6.247, 7.368], [-6.23, 8.37, 8.827], [-2.078, 8.338, 8.84], [-2.111, 4.194, 8.882], [2.045, 4.146, 8.861], [-10.404, 8.326, 8.913], [-4.159, 8.345, 10.306], [4.144, 4.14, 10.356], [-4.204, 4.193, 10.364], [-0.032, 4.215, 10.404], [-8.264, 8.299, 10.375], [1.906, 2.186, 11.667], [-0.529, 2.052, 11.76], [-8.191, 10.4, 11.839], [-7.871, 6.196, 11.868], [-4.313, 6.307, 11.88], [0.001, 6.306, 11.909], [-6.087, 6.113, 13.458], [-6.722, 8.973, 13.729], [-1.235, 7.452, 13.675], [-2.437, 2.643, 13.752], [2.374, 4.08, 13.81], [-0.474, 4.736, 13.751], [-3.262, 5.307, 13.74], [-7.375, 11.735, 13.764], [-3.948, 8.247, 13.743], [-8.868, 6.862, 13.845], [0.346, 2.025, 13.918], [-9.52, 9.583, 13.976], [-7.172, 7.343, 15.932], [-1.627, 5.931, 15.916], [-6.459, 4.567, 15.918], [-0.248, 0.37, 15.979], [-4.456, 6.575, 15.952], [-3.739, 3.852, 15.995], [1.155, 5.22, 16.028], [-5.127, 9.386, 16.025], [-7.845, 10.114, 16.082], [-0.866, 3.188, 16.08], [-10.016, 7.926, 16.093], [1.859, 2.492, 16.117], [-8.802, 6.816, 18.295], [-3.241, 5.462, 18.26], [2.338, 4.08, 18.33], [-1.154, 7.552, 18.256], [0.244, 1.986, 18.331], [-6.713, 8.908, 18.305], [-3.924, 8.213, 18.262], [-2.533, 2.686, 18.289], [-9.496, 9.609, 18.344], [-6.03, 6.135, 18.25], [-0.447, 4.787, 18.299], [-7.418, 11.712, 18.333], [-8.298, 8.414, 20.568], [-2.734, 7.039, 20.545], [-1.353, 1.486, 20.578], [-5.57, 7.726, 20.548], [-0.018, 6.371, 20.558], [-11.154, 9.132, 20.585], [-7.608, 5.691, 20.551], [-2.06, 4.33, 20.554], [-9.011, 11.268, 20.584], [-4.847, 4.972, 20.535], [0.716, 3.595, 20.557], [-6.23, 10.526, 20.554], [-6.016, 6.14, 22.831], [-0.465, 4.764, 22.825], [-7.406, 11.704, 22.831], [-8.793, 6.828, 22.824], [-3.243, 5.454, 22.833], [2.322, 4.064, 22.832], [-1.154, 7.541, 22.834], [0.237, 1.977, 22.831], [-6.708, 8.915, 22.824], [-3.93, 8.228, 22.825], [-2.548, 2.673, 22.833], [-9.497, 9.62, 22.829], [-4.428, 6.579, 25.12], [1.129, 5.201, 25.089], [-9.97, 7.966, 25.08], [-6.467, 4.544, 25.112], [-0.907, 3.171, 25.09], [-7.836, 10.098, 25.08], [-3.748, 3.866, 25.111], [1.832, 2.472, 25.078], [-5.119, 9.416, 25.093], [-7.185, 7.305, 25.114], [-1.637, 5.935, 25.119], [-0.236, 0.365, 25.094], [-8.795, 6.808, 27.364], [-3.247, 5.448, 27.394], [2.326, 4.07, 27.326], [-1.17, 7.538, 27.397], [0.241, 1.984, 27.319], [-6.691, 8.91, 27.359], [-3.943, 8.221, 27.399], [-2.556, 2.679, 27.371], [-9.486, 9.63, 27.315], [-6.03, 6.123, 27.41], [-0.464, 4.766, 27.371], [-7.386, 11.703, 27.312]]}}, {"contact_face": "(10-10)", "contact_strains_percent": [4.6, -4.6], "area_angstrom2": 104.6, "formula": "In49P52Pd73Zr22", "electron_barrier_eV": 0.37, "hole_barrier_eV": 0.97, "interface_energy_J_per_m2": 0.79, "rough_electron_barriers_at_the_semiconductors_upper_and_lower_faces_from_the_field_in_its_middle_eV": [0.5, 0.24], "k_mesh": [4, 2, 1], "largest_force_eV_per_angstrom": 0.086, "relaxation_settled": true, "thickest_mixed_layer_angstrom": 1.0, "contact_atoms": 95, "contact_atoms_over_3.6_angstrom_from_the_semiconductors": 58, "structure_from_the_learned_potential": {"lattice_angstrom": [[4.174, 4.174, 0.0], [-12.523, 12.523, 0.0], [0.484, -0.621, 38.982]], "species": ["Pd", "Pd", "Pd", "Pd", "Pd", "Pd", "Pd", "Pd", "Zr", "Zr", "Zr", "Zr", "Pd", "Pd", "Pd", "Pd", "P", "P", "Pd", "Pd", "P", "P", "P", "P", "Pd", "In", "In", "In", "In", "In", "In", "P", "P", "P", "P", "P", "P", "In", "In", "In", "In", "In", "In", "P", "P", "P", "P", "P", "P", "In", "In", "In", "In", "In", "In", "P", "P", "P", "P", "P", "P", "In", "In", "In", "In", "In", "In", "P", "P", "P", "P", "P", "P", "In", "In", "In", "In", "In", "In", "P", "P", "P", "P", "P", "P", "In", "In", "In", "In", "In", "In", "P", "P", "P", "P", "P", "P", "In", "In", "In", "In", "In", "In", "P", "P", "P", "P", "P", "P", "In", "In", "In", "In", "In", "In", "P", "P", "In", "Pd", "Pd", "P", "P", "Pd", "Pd", "Pd", "Pd", "Pd", "Pd", "Pd", "Pd", "Zr", "Zr", "Pd", "Pd", "Pd", "Pd", "Zr", "Zr", "Pd", "Zr", "Zr", "Pd", "Pd", "Pd", "Pd", "Pd", "Pd", "Pd", "Zr", "Zr", "Pd", "Pd", "Pd", "Pd", "Pd", "Pd", "Pd", "Pd", "Pd", "Pd", "Pd", "Pd", "Zr", "Zr", "Pd", "Pd", "Pd", "Pd", "Zr", "Zr", "Zr", "Zr", "Pd", "Pd", "Pd", "Pd", "Pd", "Pd", "Pd", "Pd", "Zr", "Zr", "Pd", "Pd", "Pd", "Pd", "Pd", "Pd", "Pd", "Pd", "Pd", "Pd", "Pd", "Pd", "Zr", "Zr"], "cartesian_positions_angstrom": [[-6.2, 12.315, -14.921], [-2.026, 3.965, -14.893], [-8.219, 10.312, -14.858], [-0.005, 5.98, -14.832], [-8.744, 12.889, -14.058], [0.604, 3.479, -14.005], [-2.55, 6.564, -14.018], [-5.697, 9.714, -14.012], [-3.638, 11.792, -13.907], [-6.611, 14.906, -13.88], [2.542, 5.663, -13.772], [-0.334, 8.493, -13.736], [-9.347, 15.538, -13.132], [-11.335, 13.343, -13.121], [-5.19, 7.137, -13.14], [-3.028, 9.121, -13.133], [-8.466, 9.69, -12.534], [0.174, 6.3, -12.271], [-1.424, 4.5, -12.252], [-6.07, 12.376, -12.183], [-4.704, 10.345, -11.928], [-3.599, 5.913, -11.936], [-0.039, 2.5, -11.895], [-8.117, 14.007, -11.819], [-8.75, 11.714, -11.608], [-2.131, 10.423, -10.73], [2.121, 2.107, -10.494], [2.009, 6.291, -10.394], [-6.691, 10.404, -10.238], [-1.813, 6.284, -10.184], [-6.3, 14.554, -10.075], [-6.346, 8.217, -8.978], [-2.018, 8.475, -8.967], [2.113, 4.178, -8.935], [-10.45, 12.611, -8.853], [-2.056, 4.146, -8.794], [-6.265, 12.448, -8.694], [-4.129, 12.442, -7.322], [-8.396, 12.544, -7.308], [-0.001, 8.401, -7.362], [-4.187, 8.342, -7.533], [4.147, 4.212, -7.39], [0.058, 4.156, -7.378], [-8.35, 10.407, -5.908], [-8.357, 14.654, -5.898], [-4.172, 6.318, -5.933], [-4.172, 10.345, -5.913], [0.009, 2.093, -5.892], [0.002, 6.27, -5.931], [-6.262, 6.262, -4.428], [-6.262, 10.436, -4.428], [2.087, 6.262, -4.428], [-2.087, 6.262, -4.428], [-6.262, 14.611, -4.428], [-10.436, 14.611, -4.428], [-6.262, 8.349, -2.952], [-6.262, 12.524, -2.952], [-2.087, 4.174, -2.952], [-2.087, 8.349, -2.952], [-10.436, 12.524, -2.952], [2.087, 4.174, -2.952], [0.0, 8.349, -1.476], [-4.174, 8.349, -1.476], [4.174, 4.174, -1.476], [0.0, 4.174, -1.476], [-4.174, 12.524, -1.476], [-8.349, 12.524, -1.476], [-4.174, 6.262, 0.0], [-4.174, 10.436, 0.0], [0.0, 2.087, 0.0], [0.0, 6.262, 0.0], [-8.349, 10.436, 0.0], [-8.349, 14.611, 0.0], [2.087, 6.262, 1.476], [-2.087, 6.262, 1.476], [-6.262, 14.611, 1.476], [-10.436, 14.611, 1.476], [-2.087, 10.436, 1.476], [-6.262, 10.436, 1.476], [-2.087, 4.174, 2.952], [-2.087, 8.349, 2.952], [-10.436, 12.524, 2.952], [2.087, 4.174, 2.952], [-6.262, 8.349, 2.952], [-6.262, 12.524, 2.952], [4.174, 4.174, 4.428], [0.0, 4.174, 4.428], [-4.174, 12.524, 4.428], [-8.349, 12.524, 4.428], [0.0, 8.349, 4.428], [-4.174, 8.349, 4.428], [0.001, 2.087, 5.913], [-0.044, 6.262, 5.887], [-8.354, 10.441, 5.913], [-8.282, 14.603, 5.895], [-4.183, 6.255, 5.906], [-4.183, 10.44, 5.925], [-6.235, 14.553, 7.439], [-10.373, 14.631, 7.323], [-2.08, 10.479, 7.398], [-6.283, 10.476, 7.402], [2.033, 6.282, 7.336], [-2.11, 6.224, 7.399], [-10.418, 12.54, 8.801], [-2.159, 8.337, 8.832], [2.12, 4.196, 8.807], [-6.32, 8.404, 8.876], [-2.084, 4.132, 8.888], [-6.193, 12.5, 9.004], [0.098, 3.546, 10.244], [-8.394, 12.462, 10.333], [-0.102, 8.272, 10.315], [0.05, 0.412, 10.296], [-4.221, 8.712, 10.355], [-4.097, 12.138, 10.586], [-8.59, 14.886, 11.588], [-4.709, 6.395, 11.6], [1.573, 6.39, 11.976], [-4.372, 10.273, 12.557], [0.048, 1.914, 12.56], [-6.778, 10.626, 12.61], [-0.681, 4.595, 12.58], [-9.14, 11.093, 12.634], [-6.356, 8.145, 12.665], [2.183, 3.789, 12.705], [-7.175, 13.205, 12.744], [-1.029, 7.012, 12.729], [-3.075, 5.005, 12.754], [-7.642, 15.895, 13.463], [-1.626, 9.654, 13.46], [-9.884, 13.644, 13.519], [-3.594, 7.716, 13.545], [-1.532, 3.367, 14.418], [0.567, 5.387, 14.434], [-5.72, 11.697, 14.485], [-7.803, 9.594, 14.503], [3.216, 4.885, 15.121], [-3.092, 11.176, 15.181], [1.076, 2.773, 15.154], [-6.24, 14.318, 15.212], [-0.007, 8.077, 15.184], [-5.181, 9.103, 15.21], [-2.052, 5.997, 15.214], [-8.315, 12.213, 15.256], [-8.877, 14.791, 15.996], [-4.628, 6.528, 16.007], [-10.907, 12.747, 16.012], [-2.585, 8.581, 16.017], [-0.491, 4.381, 16.892], [-6.75, 10.662, 16.923], [1.601, 6.473, 16.834], [-4.669, 12.739, 16.914], [-3.1, 4.914, 17.637], [-9.374, 11.175, 17.675], [0.024, 1.771, 17.631], [-6.225, 8.046, 17.648], [-1.002, 7.015, 17.644], [-7.278, 13.282, 17.671], [2.121, 3.868, 17.612], [-4.133, 10.138, 17.663], [-3.611, 7.524, 18.42], [-9.894, 13.787, 18.42], [-1.517, 9.621, 18.461], [-7.808, 15.878, 18.468], [0.578, 5.453, 19.265], [-5.686, 11.725, 19.307], [-1.558, 3.322, 19.276], [-7.813, 9.594, 19.301], [-2.055, 5.957, 20.126], [-8.326, 12.235, 20.127], [1.081, 2.825, 20.113], [-5.179, 9.077, 20.117], [3.156, 4.913, 20.091], [-3.09, 11.175, 20.095], [0.03, 8.036, 20.091], [-6.231, 14.32, 20.108], [-4.689, 6.446, 20.927], [-10.961, 12.723, 20.934], [-2.541, 8.587, 20.93], [-8.818, 14.87, 20.936], [1.572, 6.453, 21.778], [-4.652, 12.76, 21.781], [-0.492, 4.379, 21.753], [-6.751, 10.662, 21.754], [-1.017, 7.002, 22.572], [-7.262, 13.319, 22.544], [2.14, 3.874, 22.582], [-4.114, 10.131, 22.529], [-3.124, 4.895, 22.536], [-9.378, 11.2, 22.561], [0.02, 1.757, 22.553], [-6.222, 8.019, 22.561], [-1.519, 9.58, 23.398], [-7.8, 15.896, 23.435], [-3.622, 7.523, 23.402], [-9.889, 13.796, 23.429]]}, "structure_relaxed_in_r2scan": {"lattice_angstrom": [[4.174, 4.174, 0.0], [-12.523, 12.523, 0.0], [0.473, -0.634, 38.91]], "species": ["Pd", "Pd", "Pd", "Pd", "Pd", "Pd", "Pd", "Pd", "Zr", "Zr", "Zr", "Zr", "Pd", "Pd", "Pd", "Pd", "P", "P", "Pd", "Pd", "P", "P", "P", "P", "Pd", "In", "In", "In", "In", "In", "In", "P", "P", "P", "P", "P", "P", "In", "In", "In", "In", "In", "In", "P", "P", "P", "P", "P", "P", "In", "In", "In", "In", "In", "In", "P", "P", "P", "P", "P", "P", "In", "In", "In", "In", "In", "In", "P", "P", "P", "P", "P", "P", "In", "In", "In", "In", "In", "In", "P", "P", "P", "P", "P", "P", "In", "In", "In", "In", "In", "In", "P", "P", "P", "P", "P", "P", "In", "In", "In", "In", "In", "In", "P", "P", "P", "P", "P", "P", "In", "In", "In", "In", "In", "In", "P", "P", "In", "Pd", "Pd", "P", "P", "Pd", "Pd", "Pd", "Pd", "Pd", "Pd", "Pd", "Pd", "Zr", "Zr", "Pd", "Pd", "Pd", "Pd", "Zr", "Zr", "Pd", "Zr", "Zr", "Pd", "Pd", "Pd", "Pd", "Pd", "Pd", "Pd", "Zr", "Zr", "Pd", "Pd", "Pd", "Pd", "Pd", "Pd", "Pd", "Pd", "Pd", "Pd", "Pd", "Pd", "Zr", "Zr", "Pd", "Pd", "Pd", "Pd", "Zr", "Zr", "Zr", "Zr", "Pd", "Pd", "Pd", "Pd", "Pd", "Pd", "Pd", "Pd", "Zr", "Zr", "Pd", "Pd", "Pd", "Pd", "Pd", "Pd", "Pd", "Pd", "Pd", "Pd", "Pd", "Pd", "Zr", "Zr"], "cartesian_positions_angstrom": [[-6.214, 12.283, -14.873], [-1.983, 4.003, -14.852], [-8.186, 10.334, -14.807], [-0.015, 5.967, -14.756], [-8.756, 12.9, -14.005], [0.641, 3.476, -13.972], [-2.561, 6.587, -13.978], [-5.67, 9.707, -13.976], [-3.609, 11.772, -13.929], [-6.638, 14.887, -13.917], [2.608, 5.666, -13.861], [-0.348, 8.56, -13.805], [-9.324, 15.524, -13.109], [-11.334, 13.354, -13.114], [-5.145, 7.15, -13.106], [-3.05, 9.143, -13.128], [-8.461, 9.678, -12.55], [0.12, 6.418, -12.291], [-1.326, 4.571, -12.231], [-6.055, 12.416, -12.128], [-4.676, 10.382, -11.902], [-3.599, 5.842, -11.918], [-0.084, 2.496, -11.895], [-8.108, 13.96, -11.824], [-8.701, 11.681, -11.583], [-2.127, 10.437, -10.749], [2.082, 2.095, -10.516], [1.982, 6.282, -10.441], [-6.672, 10.384, -10.25], [-1.844, 6.282, -10.17], [-6.284, 14.564, -10.091], [-6.341, 8.221, -8.973], [-2.026, 8.476, -8.969], [2.089, 4.175, -8.961], [-10.459, 12.616, -8.846], [-2.085, 4.123, -8.805], [-6.258, 12.452, -8.704], [-4.13, 12.447, -7.32], [-8.389, 12.543, -7.317], [-0.011, 8.387, -7.357], [-4.182, 8.34, -7.533], [4.129, 4.209, -7.401], [0.035, 4.142, -7.394], [-8.348, 10.413, -5.902], [-8.36, 14.652, -5.9], [-4.174, 6.313, -5.929], [-4.173, 10.349, -5.909], [0.004, 2.088, -5.892], [-0.005, 6.255, -5.927], [-6.262, 6.262, -4.428], [-6.262, 10.436, -4.428], [2.087, 6.262, -4.428], [-2.087, 6.262, -4.428], [-6.262, 14.611, -4.428], [-10.436, 14.611, -4.428], [-6.262, 8.349, -2.952], [-6.262, 12.524, -2.952], [-2.087, 4.174, -2.952], [-2.087, 8.349, -2.952], [-10.436, 12.524, -2.952], [2.087, 4.174, -2.952], [0.0, 8.349, -1.476], [-4.174, 8.349, -1.476], [4.174, 4.174, -1.476], [0.0, 4.174, -1.476], [-4.174, 12.524, -1.476], [-8.349, 12.524, -1.476], [-4.174, 6.262, 0.0], [-4.174, 10.436, 0.0], [0.0, 2.087, 0.0], [0.0, 6.262, 0.0], [-8.349, 10.436, 0.0], [-8.349, 14.611, 0.0], [2.087, 6.262, 1.476], [-2.087, 6.262, 1.476], [-6.262, 14.611, 1.476], [-10.436, 14.611, 1.476], [-2.087, 10.436, 1.476], [-6.262, 10.436, 1.476], [-2.087, 4.174, 2.952], [-2.087, 8.349, 2.952], [-10.436, 12.524, 2.952], [2.087, 4.174, 2.952], [-6.262, 8.349, 2.952], [-6.262, 12.524, 2.952], [4.174, 4.174, 4.428], [0.0, 4.174, 4.428], [-4.174, 12.524, 4.428], [-8.349, 12.524, 4.428], [0.0, 8.349, 4.428], [-4.174, 8.349, 4.428], [-0.005, 2.088, 5.914], [-0.034, 6.264, 5.881], [-8.366, 10.441, 5.914], [-8.299, 14.602, 5.894], [-4.164, 6.258, 5.897], [-4.185, 10.439, 5.926], [-6.252, 14.551, 7.448], [-10.384, 14.642, 7.344], [-2.059, 10.47, 7.384], [-6.298, 10.482, 7.41], [2.031, 6.288, 7.356], [-2.094, 6.226, 7.406], [-10.435, 12.538, 8.8], [-2.126, 8.349, 8.828], [2.102, 4.205, 8.844], [-6.27, 8.387, 8.876], [-2.069, 4.144, 8.905], [-6.205, 12.504, 9.02], [0.088, 3.528, 10.303], [-8.429, 12.417, 10.358], [-0.09, 8.287, 10.338], [0.051, 0.362, 10.338], [-4.164, 8.748, 10.361], [-4.041, 11.932, 10.469], [-8.649, 14.821, 11.593], [-4.652, 6.455, 11.575], [1.593, 6.408, 11.991], [-4.39, 10.29, 12.595], [0.057, 1.86, 12.591], [-6.816, 10.654, 12.599], [-0.702, 4.668, 12.564], [-9.138, 11.11, 12.697], [-6.383, 8.192, 12.679], [2.158, 3.809, 12.752], [-7.174, 13.218, 12.778], [-1.022, 7.045, 12.773], [-3.098, 4.956, 12.777], [-7.666, 15.886, 13.465], [-1.612, 9.679, 13.46], [-9.881, 13.655, 13.539], [-3.607, 7.694, 13.546], [-1.485, 3.391, 14.405], [0.547, 5.386, 14.454], [-5.753, 11.666, 14.494], [-7.786, 9.625, 14.52], [3.198, 4.886, 15.151], [-3.096, 11.183, 15.175], [1.094, 2.771, 15.176], [-6.235, 14.308, 15.2], [0.03, 8.091, 15.198], [-5.162, 9.098, 15.222], [-2.055, 6.012, 15.214], [-8.335, 12.222, 15.282], [-8.873, 14.794, 16.011], [-4.626, 6.531, 15.998], [-10.928, 12.728, 16.019], [-2.567, 8.591, 16.009], [-0.488, 4.374, 16.876], [-6.753, 10.662, 16.916], [1.61, 6.479, 16.837], [-4.667, 12.738, 16.909], [-3.086, 4.921, 17.634], [-9.373, 11.171, 17.682], [0.028, 1.775, 17.638], [-6.23, 8.047, 17.64], [-0.998, 7.006, 17.634], [-7.274, 13.273, 17.672], [2.123, 3.873, 17.623], [-4.136, 10.138, 17.652], [-3.606, 7.529, 18.385], [-9.894, 13.785, 18.399], [-1.52, 9.614, 18.441], [-7.807, 15.868, 18.457], [0.588, 5.463, 19.257], [-5.675, 11.731, 19.298], [-1.559, 3.321, 19.271], [-7.82, 9.582, 19.292], [-2.051, 5.972, 20.1], [-8.334, 12.233, 20.096], [1.089, 2.834, 20.086], [-5.177, 9.064, 20.086], [3.161, 4.92, 20.08], [-3.093, 11.174, 20.074], [0.038, 8.039, 20.068], [-6.231, 14.312, 20.1], [-4.692, 6.442, 20.889], [-10.961, 12.718, 20.909], [-2.537, 8.589, 20.89], [-8.81, 14.873, 20.912], [1.577, 6.464, 21.783], [-4.652, 12.752, 21.779], [-0.482, 4.388, 21.735], [-6.755, 10.662, 21.725], [-1.0, 7.001, 22.522], [-7.272, 13.299, 22.519], [2.136, 3.888, 22.536], [-4.134, 10.114, 22.488], [-3.107, 4.906, 22.498], [-9.372, 11.188, 22.524], [0.032, 1.775, 22.52], [-6.231, 8.025, 22.508], [-1.522, 9.592, 23.325], [-7.798, 15.893, 23.376], [-3.621, 7.513, 23.353], [-9.889, 13.797, 23.386]]}}], "notes_on_the_results": {"notes": ["in cell 1 the two interfaces together are rich in the semiconductor's anions, as the search could choose among a face's endings and add atoms; a real contact with fewer to draw on could have another barrier", "the chemical potentials given are in the middle of the range that the two crystals allow; the search could add or remove atoms at those, as if from a reservoir, and the interface energy includes what that gained; had the two crystals been their only source, with pure elements left over, the same cells would give about 1.2 J/m², or less if those elements reacted in turn"]}, "run_times": ["structure search with the learned potential PET-MAD, 2 runs (195 to 196 atoms): 1,042 to 1,614 s each on 16 vCPUs (AMD EPYC).", "r²SCAN relaxation in our DFT code, 2 runs (195 to 196 atoms): 184 to 221 s each on 60 vCPUs (AMD EPYC).", "r²SCAN single point in our DFT code (195 atoms): 696 s on 60 vCPUs (AMD EPYC).", "r²SCAN single point in our DFT code (196 atoms): 222 s on 60 vCPUs (AMD EPYC)."]}